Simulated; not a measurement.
{"formula": "CrTiTe4", "space_group": "P2/m", "property": "one free layer's structure and bands, and the energy to peel it off the crystal", "method": {"name": "r²SCAN+rVV10", "program": "dft", "known_error": "Layers with moments or a Hubbard U are all but untested against measurement, and in our tests of r²SCAN+rVV10 on others its exfoliation energies lay within the wide scatter of measurements for three crystals and 35% under the one measurement for a fourth, and of gapless layers only graphene has been compared, whose work function it put 0.3 eV too low."}, "notes": ["The layer's values leave out spin–orbit coupling.", "The free layer keeps the order of spins that it has within the crystal, and no other was tried.", "r²SCAN can give a metal moments that the real one lacks, so the layer's may be false, and so may the bands that it has with them.", "The shortest contact between the crystal's layers is Te–Te.", "The layer was relaxed with about 14 Å of vacuum between its images, keeping its symmetry, and wasn't tested for distortions or unstable vibrations. Its cell is converged to about 0.3% by its stress, with any steps made between relaxations in fixed cells.", "The space group and the ground state are the bulk crystal's, as are the sizes of the errors in the later notes, though their warnings about the method hold for the layer too.", "The remaining notes are on the crystal's structure and ground state.", "r²SCAN+rVV10 can give a metal moments that are too large, or that the real one lacks, and can choose the wrong order."], "caution": "Some of these results are doubtful; see the notes after them.", "structure": {"free_layer": {"layer_group_in_its_standard_setting": "p2/m11", "cell": {"a": 3.741, "b": 12.703, "gamma": 90.0}, "columns": ["element", "x", "y", "height_Å", "moment_within_its_sphere_μB"], "atoms": [["Cr", 0.0, 0.0, 0.0, -2.99], ["Cr", 0.0, 0.5, 0.0, 2.99], ["Ti", 0.5, 0.25, 0.0, 0.0], ["Ti", 0.5, 0.75, 0.0, 0.0], ["Te", 0.0, 0.1656, -1.731, 0.04], ["Te", 0.0, 0.6655, -1.731, -0.04], ["Te", 0.5, 0.4199, -1.698, -0.1], ["Te", 0.5, 0.9199, -1.698, 0.1], ["Te", 0.5, 0.0801, 1.698, 0.1], ["Te", 0.5, 0.5801, 1.698, -0.1], ["Te", 0.0, 0.3344, 1.731, -0.04], ["Te", 0.0, 0.8345, 1.731, 0.04]], "relaxed_in": "r²SCAN+rVV10"}, "bulk_crystal": {"cell": {"a": 6.434, "b": 3.76, "c": 7.141, "beta": 107.63}, "sites": [["Cr", "1a", 0, 0, 0], ["Ti", "1e", 0.5, 0.5, 0], ["Te", "2m", 0.2465, 0, 0.7496], ["Te", "2n", 0.2438, 0.5, 0.2459]], "relaxed_in": "r²SCAN+rVV10", "starting_structure": "a calculated one from the Alexandria database"}}, "values": {"exfoliation_energy_meV_per_Å2": 19.6, "exfoliation_energy_meV_per_atom": 79, "exfoliation_energy_from_a_better_stacking_meV_per_Å2": 21.4, "layer_band_gap_eV": 0.0, "layer_states_at_fermi_level_per_eV_per_atom": 0.29, "layer_work_function_eV": 5.32, "layer_magnetic_order": "antiferromagnetic", "layer_thickness_between_outermost_nuclei_Å": 3.46, "layer_strain_when_freed_percent": {"least": -1.3, "greatest": -0.5}, "layer_spacing_in_the_crystal_Å": 6.81, "shortest_contact_between_layers_Å": 3.99}, "ground_state": {"method": "r²SCAN+rVV10", "program": "dft", "energy_above_hull_meV_per_atom": 23, "magnetic_order": "antiferromagnetic"}, "notes_on_the_results": {"notes": ["By an estimate from runs of rigid layers, the crystal would gain 1.8 meV/Å² by sliding its layers to another stacking.", "The cell given is the layer's magnetic one, with 2 times the area of its chemical cell.", "The remaining notes are on the crystal's structure and ground state.", "Another structure of this formula, one from Alexandria in space group C2/m, lies 9 meV per atom below the crystal."]}, "run_times": {"this_property": ["r²SCAN+rVV10 single point, 11 runs (12 atoms, spin-polarised): from 28 s (75 k-points, cell with vacuum) to 1.7 min (750 k-points) on 16 vCPUs (AMD EPYC), summing to 12 min.", "r²SCAN+rVV10 relaxation in a fixed cell, 4 runs (12 atoms, 75 k-points, spin-polarised, cell with vacuum, 4 steps): 36 to 44 s each on 16 vCPUs (AMD EPYC), summing to 2.7 min.", "r²SCAN+rVV10 single point with band energies (12 atoms, 75 k-points, bands at 111 k-points, spin-polarised, cell with vacuum): 50 s on 16 vCPUs (AMD EPYC).", "Together these used 4.1 vCPU-hours."]}}